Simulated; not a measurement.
{"formula": "TlBrCl4", "space_group": "C2/c", "property": "electric field gradients and quadrupole couplings", "method": {"name": "r²SCAN+rVV10", "program": "dft", "known_error": "In our tests on 74 crystals, 83 quadrupole couplings of various elements lay typically 10% from the measured ones, and within 25% four times in five, though small ones can be far off."}, "notes": ["The gradients are for atoms at rest. Vzz is the tensor's principal value of largest size. A coupling is the size of eQVzz/h, for the isotope's tabulated quadrupole moment Q (Stone, IAEA, INDC(NDS)-0833, 2021). A site's number counts its element's sites in the structure's order.", "Spin–orbit coupling is left out, which can move the gradients at and beside Tl. In our tests it moved some heavy elements' by next to nothing, and Bi's in Bi₂Se₃ by over half.", "We haven't compared a gradient at Tl with measurement, so the known error doesn't cover it.", "The remaining notes are on the crystal's structure and ground state.", "The gap of a halide in r²SCAN+rVV10 is typically 25 to 35% too narrow, by our tests."], "caution": "Some of these results are doubtful; see the notes after them.", "structure": {"cell": {"a": 6.847, "b": 17.719, "c": 6.489, "beta": 95.64}, "sites": [["Tl", "4e", 0, 0.0542, 0.25], ["Br", "4e", 0, 0.6614, 0.25], ["Cl", "8f", 0.1797, 0.1621, 0.0664], ["Cl", "8f", 0.2297, 0.0451, 0.5916]], "relaxed_in": "r²SCAN+rVV10", "starting_structure": "a calculated one from the Alexandria database"}, "values": {"sites": {"Tl": {"Vzz_1e21_V_per_m2": -5.72, "asymmetry": 0.18}, "Br": {"Vzz_1e21_V_per_m2": 129, "asymmetry": 0.01, "isotope": "79Br", "quadrupole_coupling_size_MHz": 960, "highest_NQR_line_MHz": 480}, "Cl1": {"Vzz_1e21_V_per_m2": -20.5, "asymmetry": 0.83, "Vzz_axis": "at 90° to its shortest bond (to Br)", "isotope": "35Cl", "quadrupole_coupling_size_MHz": 40.4, "highest_NQR_line_MHz": 22.4}, "Cl2": {"Vzz_1e21_V_per_m2": -15.1, "asymmetry": 0.39, "Vzz_axis": "at 90° to its shortest bond (to Tl)", "isotope": "35Cl", "quadrupole_coupling_size_MHz": 29.9, "highest_NQR_line_MHz": 15.3}}}, "ground_state": {"method": "r²SCAN+rVV10", "program": "dft", "energy_above_hull_meV_per_atom": 43, "magnetic_order": "none"}, "notes_on_the_results": {"notes": ["By Löwdin's projections, Cl1's p orbital along the axis of Vzz holds 1.97 electrons, and the two across it 1.63 each on average; Cl2's p orbital along the axis of Vzz holds 1.94 electrons, and the two across it 1.69 each on average. These counts move charge from anions to cations, so they compare only between sites with like neighbours, and to about 0.03 electron. In our tests such counts followed large changes of a gradient, but not always those of about 10%.", "Where the asymmetry is near 1, Vzz's sign and axis say little."]}, "run_times": {"this_property": ["r²SCAN+rVV10 single point with electric field gradients (12 atoms, 108 k-points): 15 s on 16 vCPUs (Intel Xeon).", "r²SCAN+rVV10 single point (12 atoms, 108 k-points): 8 s on 16 vCPUs (AMD EPYC).", "Together these used 6.1 vCPU-minutes."]}}